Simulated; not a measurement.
{"material": "amorphous Hf₃₁Zr₂₄Mg₂₃Al₂₂ oxide", "nominal_atomic_percent": {"Al": 8.27, "Hf": 11.65, "Mg": 8.65, "O": 62.41, "Zr": 9.02}, "how_its_cells_were_made": "The learned potential PET-MAD-S 1.6 cooled 6 melts of about 98 atoms (starting temperature 4100 to 4400 K) at 91 to 97 K/ps, with its pressure corrected to DFT's, to 45% of their starting temperature, and then to 300 K in a few ps. VASP, in r²SCAN+rVV10 without spin, then relaxed each glass's atoms and volume at 0 K. Springs kept the hot anions from pairing. So fast a quench leaves more disorder than a real glass has, and the composition may really crystallise or unmix.", "cells": 6, "density": {"method": "The volume that VASP's r²SCAN+rVV10 gave after the learned potential's quench.", "known_error": "It was 4% from the measured density (root mean square) in 45 oxide glasses and dense films.", "g_per_cm3": 6.05}, "thermal_conductivity": {"method": "Calculated by the harmonic theory of Allen and Feldman, in r²SCAN+rVV10 without spin, by our plane-wave PAW DFT code. That relaxed each cell's atoms again at its volume, to 0.003 eV/Å, and found its force constants by perturbation theory, at 500 eV and Γ. They were interpolated to 4×4×4 wavevectors, with the long-ranged forces of the Born charges. A mode's diffusivity sums its couplings to the others by the heat flux, and we gave that sum's delta function a Gaussian's standard deviation of 1.2 to 1.3 meV, which is four spacings of the lower half of the modes. The modes have Bose–Einstein statistics, and the structure is frozen at every temperature. Anharmonicity, the long free paths of sound waves, any electrons' heat and a film's interfaces are left out.", "known_error": "It usually reads low, and it failed its check on films. For about 55 bulk oxide glasses at room temperature, it gave a median 0.8 of the measured value, and 0.65 to 1.1 for eight in ten. About a quarter of those were measured as diffusivities, which we multiplied by our own heat capacities. For 19 oxide and nitride films the median was 0.8 too, but that range was 0.5 to 1.6, and it predicted the changes between one laboratory's films no better than assuming none. In–Zn and In–Ga–Zn oxides read 0.45 to 0.75, and no oxide of Hf or Zr could be checked. Other temperatures are nearly unchecked, and the cold values can be much lower still, as Si₃N₄'s was at 100 K.", "numerical_tests": "In tests on three to fourteen oxide cells each, other k-points, a higher cutoff or HSE06 moved the value at 300 K by under 2%. Twice the atoms moved Al₂O₃'s by 2%, and SiO₂'s by −1 ± 8%. VASP's force constants, with our own sum, agreed within 3% in two cells.", "at_300_k_w_per_m_k": 0.942, "its_standard_error_over_the_cells": 0.01, "by_cell_at_300_k_w_per_m_k": {"1": 0.982, "2": 0.914, "3": 0.914, "4": 0.936, "5": 0.928, "6": 0.977}, "thermal_diffusivity_at_300_k_mm2_per_s": 0.371, "by_temperature_w_per_m_k": {"100 K": 0.419, "150 K": 0.613, "200 K": 0.76, "250 K": 0.866, "300 K": 0.942, "400 K": 1.04, "500 K": 1.09, "600 K": 1.12}}, "minimum_thermal_conductivity": {"method": "Cahill and Pohl's formula, for comparison, with the speeds of sound from Voigt's averages of VASP's r²SCAN+rVV10 elastic constants. For those a learned potential proposed how the ions follow a strain.", "known_error": "For about 75 oxides and nitrides, the value at 300 K was a median 1.0 times the measured one, and 0.7 to 1.6 for eight in ten. Such cells' Young's moduli average about a fifth under the measured ones, so the speeds are probably a tenth low.", "longitudinal_and_transverse_speeds_km_per_s": [5.67, 2.97], "at_300_k_w_per_m_k": 1.1, "at_high_temperature_w_per_m_k": 1.2}, "thermodynamics": {"method": "Our harmonic sums over the same r²SCAN+rVV10 modes of our DFT code, at constant volume.", "known_error": "They weren't checked against measurements. They leave out anharmonicity, expansion, the glass transition and the configurational entropy.", "heat_capacity_j_per_g_k": {"100 K": 0.156, "150 K": 0.247, "200 K": 0.322, "250 K": 0.378, "300 K": 0.42, "400 K": 0.474, "500 K": 0.505, "600 K": 0.524}, "vibrational_entropy_at_300_k_j_per_k_and_mole_of_atoms": 17.9, "zero_point_energy_mev_per_atom": 73.1}, "vibrations": {"method": "Our sums over the same harmonic r²SCAN+rVV10 modes and Allen–Feldman diffusivities of our DFT code, with the cells pooled. A participation ratio is 1 where all atoms share a mode's energy equally.", "known_error": "They weren't checked against measurements. In four cells of various glasses, VASP's wavenumbers agreed within about 5 cm⁻¹ (root mean square). So small a cell describes the lowest band poorly, and overstates a localised mode's participation ratio.", "columns": ["per cent of the modes", "their mean diffusivity in mm²/s", "per cent of the conductivity at 300 K", "their mean participation ratio at Γ", "per cent of the infrared intensity at Γ, by the Born charges of every cell"], "by_wavenumber_per_cm": {"0 to 50": [1.0, 1.208, 4.5, 0.19, 0.1], "50 to 100": [5.7, 0.543, 11.3, 0.2, 0.6], "100 to 150": [8.0, 0.419, 11.9, 0.26, 1.8], "150 to 200": [7.8, 0.39, 10.6, 0.35, 2.9], "200 to 250": [8.1, 0.377, 10.2, 0.41, 6.0], "250 to 300": [7.8, 0.37, 9.2, 0.42, 8.3], "300 to 350": [8.1, 0.357, 8.7, 0.43, 9.9], "350 to 400": [7.7, 0.347, 7.6, 0.42, 11.1], "400 to 450": [7.5, 0.332, 6.6, 0.39, 11.3], "450 to 500": [7.0, 0.299, 5.1, 0.37, 12.3], "500 to 550": [6.5, 0.29, 4.2, 0.35, 9.6], "550 to 600": [5.9, 0.268, 3.2, 0.32, 7.5], "600 to 650": [4.4, 0.253, 2.1, 0.27, 4.6], "650 to 700": [3.8, 0.285, 1.8, 0.26, 3.9], "700 to 750": [3.6, 0.251, 1.3, 0.24, 3.1], "750 to 800": [3.4, 0.213, 0.9, 0.17, 3.3], "800 to 850": [2.3, 0.223, 0.6, 0.12, 2.2], "850 to 900": [1.0, 0.093, 0.1, 0.06, 1.0], "900 to 950": [0.3, 0.145, 0.0, 0.03, 0.6]}}, "dielectric_response": {"method": "Perturbation theory in r²SCAN+rVV10 by our DFT code, on a shifted 2×2×2 mesh, with the ions' part from the harmonic modes at Γ. One soft mode can dominate that part in a cell, so these are medians over every cell.", "known_error": "These weren't themselves checked against measurements. In 356 oxide cells both constants were a median 2% above those of a method in VASP, whose static constant erred by about 25% against measured oxides. That one was 1.6 to 1.8 times too high for five of nine films with much La or Zr, and only 0.4 to 0.6 of the four highest measured constants, those of Nb₂O₅, SrTa₂O₆, LaLuO₃ and a bismuth borate.", "electronic_dielectric_constant": 3.88, "static_dielectric_constant": 17.0, "mean_born_charges_e": {"Al": 2.86, "Hf": 4.81, "Mg": 2.15, "O": -2.28, "Zr": 4.89}}, "run_times": ["r²SCAN+rVV10 relaxation, perturbation theory with a field and Allen–Feldman sums in our DFT code, 6 runs (96 to 101 atoms): 516 to 640 s each on 16 vCPUs (AMD EPYC)."]}